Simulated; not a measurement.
{"formula": "Mg4PtAg", "space_group": "C2/m", "property": "orbital make-up of the electronic states", "method": {"name": "r²SCAN, with Löwdin's projections of the states", "program": "our DFT code", "known_error": "In our tests on 61 crystals, our DFT code and VASP agreed within 0.05 eV on a centre and 1 point on a share nine times in ten, but another choice of orbitals often changes a share by 10 to 60% of itself, and typically moves a centre by 0.1 eV, or by 0.3 for an early metal's d and 0.7 for a metal's p."}, "notes": ["Our DFT code projects the states on free atoms' orbitals, made orthogonal by Löwdin's method, and our own script averages over energy, so counts and shares are approximate.", "A shell's centre is the mean energy of the middle 80% of its filled states, over all its element's atoms, and its marks are the means around their 10% and 90% points. Its count includes its share of the bonds, so a formally empty shell has one too.", "Energies are from the Fermi level, and states are counted down to −12 eV. A shell may have gaps between its marks, so its centre is a mean and needn't be a level. Weight in a distant band can pull a mark far out, and the centre too.", "Densities of states are of both spins, and are converged to about 5%, except beside narrow peaks and in dips. Those at the Fermi level are averaged over about 0.1 eV, so beside a steep edge they take in its tail.", "These states are calculated without spin–orbit coupling, which would split Pt 5d."], "caution": "Some of these results are doubtful; see the notes after them.", "values": {"filled_shells": {"Pt 5d": {"electrons_per_atom": 9.5, "centre_eV": -3.33, "lower_mark_eV": -4.4, "upper_mark_eV": -2.1}, "Ag 4d": {"electrons_per_atom": 9.9, "centre_eV": -5.41, "lower_mark_eV": -5.9, "upper_mark_eV": -4.7}}, "states_at_the_fermi_level_per_eV_per_atom": 0.28, "mean_states_per_eV_per_atom_in_ranges_from_the_fermi_level": {"−1.5 to 0 eV": 0.35, "−0.3 to 0 eV": 0.3, "0 to 0.3 eV": 0.27, "0 to 1.5 eV": 0.26}, "shares_at_the_fermi_level_percent": {"Pt 5d": 10, "Ag 4d": 1, "the rest": 89}, "states_at_the_fermi_level_per_eV_per_atom_of_its_element": {"Pt 5d": 0.16, "Ag 4d": 0.024}}, "structure": {"cell": {"a": 10.295, "b": 3.342, "c": 6.747, "beta": 109.2}, "sites": [["Mg", "4i", 0.3469, 0, 0.6876], ["Mg", "4i", 0.352, 0, 0.1621], ["Pt", "2a", 0, 0, 0], ["Ag", "2c", 0, 0, 0.5]], "relaxed_in": "r²SCAN", "starting_structure": "a calculated one from the Alexandria database"}, "ground_state": {"method": "r²SCAN", "program": "our DFT code", "energy_above_hull_meV_per_atom": 72, "magnetic_order": "none"}, "notes_on_the_results": {"notes": ["Within 1.5 eV of the Fermi level the density of states, per eV and atom and averaged over about 0.1 eV, is highest (0.42) at −1.15 eV. Within 1.5 eV of the Fermi level it is lowest (0.23) at +1.20 eV.", "The rest of the states lies in shells that aren't named, such as most elements' outer s, or in no orbital, as between the atoms. At the Fermi level it is so large that the named shells are a poor description. Most metals' empty p shells aren't projected on, so their neighbours' counts and shares take in part of that weight."]}, "run_times": {"this_property": ["Our DFT code, r²SCAN single point with density of states (6 atoms, 726 k-points, 4,851-point k-mesh for the density of states): 25 s on 16 vCPUs (AMD EPYC)."]}}